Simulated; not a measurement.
{"formula": "Cr2P3O10", "space_group": "P2_1/m", "property": "altermagnetism and spin splitting", "method": {"name": "r²SCAN+U (U = 1 eV on Cr)", "program": "dft", "known_error": "Its classing of a given order agreed with a second analysis for all 137 antiferromagnets in our tests, so it is as sure as the calculated order and structure."}, "notes": ["In the calculated order, spins are opposed in all of the Cr–Cr pairs at 3.03 Å and in none at 3.43 Å. The real crystal's pattern can be another.", "The remaining notes are on the crystal's structure and ground state.", "r²SCAN+U can choose the wrong magnetic order, or give one to a crystal that really has none."], "caution": "The crystal's structure or ground state is in some doubt; see the notes after the results.", "structure": {"cell": {"a": 4.661, "b": 8.385, "c": 8.953, "beta": 98.6}, "sites": [["Cr", "4f", 0.0556, 0.0694, 0.3264], ["P", "2e", 0.326, 0.25, 0.8114], ["P", "2e", 0.4782, 0.25, 0.142], ["P", "2e", 0.6053, 0.25, 0.534], ["O", "2e", 0.2952, 0.25, 0.4442], ["O", "2e", 0.5269, 0.25, 0.9681], ["O", "2e", 0.5767, 0.25, 0.707], ["O", "2e", 0.7951, 0.25, 0.225], ["O", "4f", 0.1577, 0.0993, 0.7889], ["O", "4f", 0.2298, 0.5972, 0.493], ["O", "4f", 0.3252, 0.0974, 0.1721]], "relaxed_in": "r²SCAN+U (U = 1 eV on Cr)", "starting_structure": "a calculated one from the Materials Project"}, "values": {"is_altermagnet": false, "largest_spin_moment_within_a_sphere_μB": 2.77, "best_other_order_less_best_altermagnet_meV_per_magnetic_atom": -14}, "ground_state": {"method": "r²SCAN+U", "program": "dft", "energy_above_hull_meV_per_atom": 62, "magnetic_order": "antiferromagnetic"}, "notes_on_the_results": {"notes": ["It isn't an altermagnet, since a translation takes one spin's atoms to the other's, which makes the two spins' bands the same at every k-point. Of the orders that were searched, the best altermagnet lies 14 meV per Cr higher. That compares the best order of each sort on the structure and k-points of the search's rougher runs, and so leaves out what each gains by relaxing.", "The remaining notes are on the crystal's structure and ground state.", "The ground state's Fermi level lies about 0.2 eV above a gap of about 1.9 eV, with 4 electrons between them for every 60 atoms, and about 0.3 eV below a gap of about 0.7 eV, with 4 holes between them for every 60 atoms.", "The crystal comes out as a metal with its U, which suits insulators: a U favours moments, and an order of charges or orbitals that would open a gap can be missed."]}}